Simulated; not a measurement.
{"formula": "Ti2Ge3Si", "space_group": "C222_1", "property": "shifts of the vibrations at Γ with pressure", "method": {"name": "harmonic modes at Γ, from force constants by perturbation theory in r²SCAN, in cells with 2% less and more volume, with the shape and atoms relaxed", "program": "The DFT code, with our own scripts for the modes and their slopes", "known_error": "In our only test on a metal, Sb, the slope was nearly twice the measured one, while in 14 insulators without moments, half of 62 measured slopes, all under 10 cm⁻¹ per GPa, were met within 0.4."}, "notes": ["A Grüneisen parameter is −d ln ν/d ln V, and a slope is that times the frequency over the bulk modulus, both at zero pressure and 0 K.", "In our tests, two codes' Grüneisen parameters differed by up to 0.15 for lines above 170 cm⁻¹, and mostly by up to 0.4 for those from 90 to 150, and none under 90 was compared. For a line near 90 cm⁻¹ that pressure softens fast, they were −5.9 and −4.4.", "The k-points can move a metal's low modes far: in our tests a denser mesh raised one by half in one metal, and made a large imaginary one real in another."], "caution": "Some of these results are doubtful; see the notes after them.", "structure": {"cell": {"a": 4.967, "b": 8.526, "c": 8.701}, "sites": [["Ti", "4a", 0.2468, 0, 0], ["Ti", "4b", 0, 0.2484, 0.25], ["Ge", "4b", 0, 0.5824, 0.25], ["Ge", "8c", 0.2443, 0.1661, 0.5032], ["Si", "4b", 0, 0.9156, 0.25]], "relaxed_in": "r²SCAN", "starting_structure": "an ordered model of a disordered alloy, made by putting other elements into a structure from the Materials Project or the Crystallography Open Database and relaxing it with the learned potential PET-OMat"}, "values": {"highest_mode_slope_cm-1_per_GPa": 4.5, "highest_mode_gruneisen_parameter": 1.58, "least_gruneisen_parameter_of_modes_from_50_cm-1": 0.6, "modes": [{"frequency_cm-1": 89, "symmetry": "B1", "allowed_in": "Raman and infrared", "gruneisen_parameter": 0.6, "slope_cm-1_per_GPa": 0.4, "kinetic_energy_and_motion": "Ge 81%, Ti 17%"}, {"frequency_cm-1": 97, "symmetry": "A", "allowed_in": "Raman", "gruneisen_parameter": 0.7, "slope_cm-1_per_GPa": 0.5, "kinetic_energy_and_motion": "Ge 69%, Ti 21%"}, {"frequency_cm-1": 113, "symmetry": "B3", "allowed_in": "Raman and infrared", "gruneisen_parameter": 2.0, "slope_cm-1_per_GPa": 1.8, "kinetic_energy_and_motion": "Ge 78%, Ti 17%"}, {"frequency_cm-1": 130, "symmetry": "B2", "allowed_in": "Raman and infrared", "gruneisen_parameter": 2.0, "slope_cm-1_per_GPa": 2.1, "kinetic_energy_and_motion": "Ge 93%"}, {"frequency_cm-1": 133, "symmetry": "A", "allowed_in": "Raman", "gruneisen_parameter": 1.9, "slope_cm-1_per_GPa": 2.0, "kinetic_energy_and_motion": "Ge 97%"}, {"frequency_cm-1": 140, "symmetry": "B1", "allowed_in": "Raman and infrared", "gruneisen_parameter": 1.6, "slope_cm-1_per_GPa": 1.8, "kinetic_energy_and_motion": "Ge 91%"}, {"frequency_cm-1": 143, "symmetry": "B3", "allowed_in": "Raman and infrared", "gruneisen_parameter": 2.5, "slope_cm-1_per_GPa": 2.8, "kinetic_energy_and_motion": "Ge 94%"}, {"frequency_cm-1": 154, "symmetry": "B1", "allowed_in": "Raman and infrared", "gruneisen_parameter": 1.5, "slope_cm-1_per_GPa": 1.8, "kinetic_energy_and_motion": "Ge 80%, Ti 20%"}, {"frequency_cm-1": 160, "symmetry": "B2", "allowed_in": "Raman and infrared", "gruneisen_parameter": 1.7, "slope_cm-1_per_GPa": 2.2, "kinetic_energy_and_motion": "Ge 58%, Si 31%"}, {"frequency_cm-1": 164, "symmetry": "B3", "allowed_in": "Raman and infrared", "gruneisen_parameter": 1.9, "slope_cm-1_per_GPa": 2.5, "kinetic_energy_and_motion": "Ge 92%"}, {"frequency_cm-1": 167, "symmetry": "A", "allowed_in": "Raman", "gruneisen_parameter": 2.0, "slope_cm-1_per_GPa": 2.7, "kinetic_energy_and_motion": "Ge 81%"}, {"frequency_cm-1": 177, "symmetry": "B1", "allowed_in": "Raman and infrared", "gruneisen_parameter": 1.62, "slope_cm-1_per_GPa": 2.3, "kinetic_energy_and_motion": "Ge 50%, Si 27%, Ti 24%"}, {"frequency_cm-1": 179, "symmetry": "A", "allowed_in": "Raman", "gruneisen_parameter": 1.68, "slope_cm-1_per_GPa": 2.4, "kinetic_energy_and_motion": "Ge 86%"}, {"frequency_cm-1": 193, "symmetry": "B3", "allowed_in": "Raman and infrared", "gruneisen_parameter": 1.74, "slope_cm-1_per_GPa": 2.7, "kinetic_energy_and_motion": "Ge 77%, Ti 22%"}, {"frequency_cm-1": 203, "symmetry": "B1", "allowed_in": "Raman and infrared", "gruneisen_parameter": 1.75, "slope_cm-1_per_GPa": 2.8, "kinetic_energy_and_motion": "Ti 44%, Ge 40%, Si 17%; stretches Ti–Ge"}, {"frequency_cm-1": 212, "symmetry": "B2", "allowed_in": "Raman and infrared", "gruneisen_parameter": 2.19, "slope_cm-1_per_GPa": 3.7, "kinetic_energy_and_motion": "Ti 53%, Ge 43%; stretches Ti–Ge"}, {"frequency_cm-1": 218, "symmetry": "A", "allowed_in": "Raman", "gruneisen_parameter": 2.03, "slope_cm-1_per_GPa": 3.5, "kinetic_energy_and_motion": "Ge 44%, Si 41%; stretches Ge–Si and Ti–Ge"}, {"frequency_cm-1": 222, "symmetry": "B2", "allowed_in": "Raman and infrared", "gruneisen_parameter": 2.06, "slope_cm-1_per_GPa": 3.6, "kinetic_energy_and_motion": "Ti 48%, Ge 44%; stretches Ti–Ge"}, {"frequency_cm-1": 223, "symmetry": "B2", "allowed_in": "Raman and infrared", "gruneisen_parameter": 1.5, "slope_cm-1_per_GPa": 2.7, "kinetic_energy_and_motion": "Ge 86%"}, {"frequency_cm-1": 248, "symmetry": "B1", "allowed_in": "Raman and infrared", "gruneisen_parameter": 1.8, "slope_cm-1_per_GPa": 3.5, "kinetic_energy_and_motion": "Ti 84%; stretches Ti–Ge"}, {"frequency_cm-1": 250, "symmetry": "B3", "allowed_in": "Raman and infrared", "gruneisen_parameter": 1.59, "slope_cm-1_per_GPa": 3.2, "kinetic_energy_and_motion": "Ge 46%, Si 28%, Ti 27%; stretches Ti–Ge"}, {"frequency_cm-1": 254, "symmetry": "B2", "allowed_in": "Raman and infrared", "gruneisen_parameter": 1.77, "slope_cm-1_per_GPa": 3.6, "kinetic_energy_and_motion": "Ti 48%, Si 42%"}, {"frequency_cm-1": 255, "symmetry": "B1", "allowed_in": "Raman and infrared", "gruneisen_parameter": 2.04, "slope_cm-1_per_GPa": 4.1, "kinetic_energy_and_motion": "Ti 42%, Si 33%, Ge 25%; stretches Ti–Ge"}, {"frequency_cm-1": 256, "symmetry": "A", "allowed_in": "Raman", "gruneisen_parameter": 1.96, "slope_cm-1_per_GPa": 4.0, "kinetic_energy_and_motion": "Ti 84%; stretches Ti–Ge"}, {"frequency_cm-1": 265, "symmetry": "B3", "allowed_in": "Raman and infrared", "gruneisen_parameter": 1.63, "slope_cm-1_per_GPa": 3.4, "kinetic_energy_and_motion": "Ti 54%, Si 24%, Ge 22%; stretches Ti–Ge"}, {"frequency_cm-1": 265, "symmetry": "A", "allowed_in": "Raman", "gruneisen_parameter": 1.8, "slope_cm-1_per_GPa": 3.8, "kinetic_energy_and_motion": "Ti 58%, Si 26%, Ge 16%"}, {"frequency_cm-1": 282, "symmetry": "B2", "allowed_in": "Raman and infrared", "gruneisen_parameter": 1.58, "slope_cm-1_per_GPa": 3.5, "kinetic_energy_and_motion": "Ti 94%"}, {"frequency_cm-1": 285, "symmetry": "B1", "allowed_in": "Raman and infrared", "gruneisen_parameter": 1.66, "slope_cm-1_per_GPa": 3.8, "kinetic_energy_and_motion": "Si 43%, Ti 37%, Ge 20%; stretches Ge–Si and Ti–Ge"}, {"frequency_cm-1": 289, "symmetry": "B3", "allowed_in": "Raman and infrared", "gruneisen_parameter": 1.76, "slope_cm-1_per_GPa": 4.0, "kinetic_energy_and_motion": "Ti 62%, Si 20%, Ge 18%; stretches Ti–Ge"}, {"frequency_cm-1": 294, "symmetry": "B3", "allowed_in": "Raman and infrared", "gruneisen_parameter": 1.59, "slope_cm-1_per_GPa": 3.7, "kinetic_energy_and_motion": "Ti 71%, Si 23%; stretches Ti–Ge"}, {"frequency_cm-1": 319, "symmetry": "B1", "allowed_in": "Raman and infrared", "gruneisen_parameter": 1.57, "slope_cm-1_per_GPa": 4.0, "kinetic_energy_and_motion": "Ti 64%, Ge 31%; stretches Ti–Ge"}, {"frequency_cm-1": 346, "symmetry": "B3", "allowed_in": "Raman and infrared", "gruneisen_parameter": 1.42, "slope_cm-1_per_GPa": 3.9, "kinetic_energy_and_motion": "Si 80%, Ti 16%; stretches Ge–Si"}, {"frequency_cm-1": 361, "symmetry": "B1", "allowed_in": "Raman and infrared", "gruneisen_parameter": 1.58, "slope_cm-1_per_GPa": 4.5, "kinetic_energy_and_motion": "Si 61%, Ti 31%; stretches Ge–Si and Ti–Ge"}], "bulk_modulus_GPa": 126, "percent_change_of_axes_for_1_percent_of_volume": {"a": 0.37, "b": 0.41, "c": 0.23}}, "ground_state": {"method": "r²SCAN", "program": "dft", "energy_above_hull_meV_per_atom": 77, "magnetic_order": "none"}, "notes_on_the_results": {"notes": ["If it's really a metal, free electrons largely hide the infrared lines.", "A separate calculation of its harmonic spectrum, by frozen waves, found no imaginary mode at its own wavevectors."]}, "run_times": {"this_property": ["r²SCAN relaxation in a fixed cell, 8 runs (12 atoms, 500 k-points): from 16 s (1 step) to 45 s (5 steps) on 16 vCPUs (AMD EPYC), summing to 3.6 min.", "r²SCAN DFPT Γ-point phonons with their ground state, 3 runs (12 atoms, 500 k-points): 23 to 33 min each on 16 vCPUs (AMD EPYC), summing to 87 min.", "Together these used 24 vCPU-hours."]}}